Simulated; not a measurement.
{"formula": "NaCuSbTe3", "space_group": "P2_1/m", "property": "Bader charges", "method": {"name": "r²SCAN+rVV10, with Bader's analysis of the density", "program": "our DFT code", "known_error": "In our tests on over 100 crystals, our DFT code's and VASP's mean charges of an element differed by 0.01 e in the median, and by about 0.3 e at most, in perchlorates, where our DFT code's match a calculation with all the electrons."}, "notes": ["Sites are numbered by element in the order of the structure's list, and are given only where an element's atoms differ by 0.05 e or more.", "A Bader charge is not an oxidation state: in a salt it's usually smaller, and in an alloy it also counts how the atoms share the space.", "Our own script averages the atoms' charges, and gives any maximum of the density on a bond between two like atoms of a non-metal or metalloid to those atoms.", "Electrons between the atoms, as in an electride, count as an atom's unless the density has a maximum there.", "The values leave out spin–orbit coupling."], "structure": {"cell": {"a": 9.206, "b": 4.14, "c": 9.36, "beta": 104.37}, "sites": [["Na", "2e", 0.2337, 0.25, 0.18], ["Cu", "2e", 0.5669, 0.25, 0.0658], ["Sb", "2e", 0.1414, 0.25, 0.6631], ["Te", "2e", 0.4797, 0.25, 0.7806], ["Te", "2e", 0.8059, 0.25, 0.555], ["Te", "2e", 0.868, 0.25, 0.1089]], "relaxed_in": "r²SCAN+rVV10", "starting_structure": "a calculated one from the Alexandria database"}, "values": {"mean_charges_e": {"Na": 0.85, "Cu": 0.18, "Sb": 0.69, "Te": -0.57}, "charges_of_unlike_sites_e": {"Te1": -0.49, "Te2": -0.58, "Te3": -0.65}, "mean_basin_volumes_Å3": {"Na": 10.4, "Cu": 14.9, "Sb": 23.5, "Te": 41.2}}, "ground_state": {"method": "r²SCAN+rVV10", "program": "our DFT code", "energy_above_hull_meV_per_atom": 46, "magnetic_order": "none"}, "run_times": {"this_property": ["Our DFT code, r²SCAN+rVV10 single point with Bader charges (12 atoms, 300 k-points): 28 s on 16 vCPUs (Intel Xeon)."]}}